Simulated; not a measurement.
{"formula": "Ca2HfTiO6", "space_group": "P2_1/c", "property": "elastic stiffness", "method": {"name": "r²SCAN, from the stresses under strains of about 1% with the atoms relaxed, at 0 K", "program": "dft", "known_error": "In our tests of r²SCAN on semiconductors and insulators without moments, the bulk modulus was typically 6% from the measured one (167 crystals), and the shear modulus 4%, mostly too high (57)."}, "notes": ["The constants are the independent ones, in Voigt's notation, with x along a and y in the plane of a and b.", "The first three moduli are a polycrystal's, as Hill's means of Reuss's and Voigt's bounds, and they give the sound speeds and the Debye temperature. The hydrostatic bulk modulus is a single crystal's, in the limit of zero pressure. The minimum conductivity is Cahill's estimate of what vibrations alone would carry in the same solid fully disordered, at high temperature, and isn't the crystal's.", "An elastically stable crystal can still have unstable vibrations.", "The values leave out spin–orbit coupling.", "The remaining notes are on the crystal's structure and ground state.", "In a wide-gap oxide of Ti, V, Nb, Ta, Mo or W, the gap in r²SCAN is typically 0 to 15% below the measured edge of absorption, by our tests."], "structure": {"cell": {"a": 5.458, "b": 5.6, "c": 9.501, "beta": 124.85}, "sites": [["Ca", "4e", 0.2618, 0.0479, 0.7501], ["Hf", "2a", 0, 0, 0], ["Ti", "2d", 0.5, 0, 0.5], ["O", "4e", 0.1656, 0.0288, 0.2572], ["O", "4e", 0.2587, 0.6991, 0.0477], ["O", "4e", 0.3524, 0.2117, 0.0489]], "relaxed_in": "r²SCAN", "starting_structure": "a calculated one from the Alexandria database"}, "values": {"bulk_modulus_GPa": 180, "shear_modulus_GPa": 105, "young_modulus_GPa": 263, "poisson_ratio": 0.26, "elastically_stable": true, "elastic_constants_GPa": {"C11": 298, "C12": 131, "C13": 100, "C22": 324, "C23": 102, "C33": 331, "C44": 112, "C55": 97.8, "C66": 109, "C15": 2.1, "C25": 5.9, "C35": -7.1, "C46": 5.3}, "density_g_per_cm3": 5.61, "hydrostatic_bulk_modulus_GPa": 180, "bulk_modulus_bounds_GPa": [180, 180], "shear_modulus_bounds_GPa": [104, 105], "universal_anisotropy_index": 0.06, "bulk_over_shear_modulus": 1.72, "young_moduli_along_x_y_z_GPa": [233, 255, 284], "linear_compressibilities_along_x_y_z_per_TPa": [1.97, 1.7, 1.9], "longitudinal_sound_speed_km_per_s": 7.54, "transverse_sound_speed_km_per_s": 4.32, "mean_sound_speed_km_per_s": 4.8, "debye_temperature_K": 625, "minimum_lattice_thermal_conductivity_W_per_m_K": 1.7}, "ground_state": {"method": "r²SCAN", "program": "dft", "energy_above_hull_meV_per_atom": 12, "magnetic_order": "none"}, "run_times": {"this_property": ["r²SCAN relaxation in a fixed cell for the elastic constants, 9 runs (20 atoms, 72 k-points): from 10 s (1 step) to 22 s (4 steps) on 16 vCPUs (AMD EPYC), summing to 2.5 min."]}}